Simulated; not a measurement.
{"formula": "Y2Ru5GeSi2", "space_group": "P4/mbm", "property": "Bader charges", "method": {"name": "r²SCAN, with Bader's analysis of the density", "program": "our DFT code", "known_error": "In our tests on over 100 crystals, our DFT code's and VASP's mean charges of an element differed by 0.01 e in the median, and by about 0.3 e at most, in perchlorates, where our DFT code's match a calculation with all the electrons."}, "notes": ["Sites are numbered by element in the order of the structure's list, and are given only where an element's atoms differ by 0.05 e or more.", "A Bader charge is not an oxidation state: in a salt it's usually smaller, and in an alloy it also counts how the atoms share the space.", "Our own script averages the atoms' charges, and gives any maximum of the density on a bond between two like atoms of a non-metal or metalloid to those atoms.", "Electrons between the atoms, as in an electride, count as an atom's unless the density has a maximum there."], "structure": {"cell": {"a": 9.931, "c": 3.181}, "sites": [["Y", "4g", 0.1732, 0.6732, 0], ["Ru", "2c", 0, 0.5, 0.5], ["Ru", "8j", 0.0667, 0.2053, 0.5], ["Ge", "2a", 0, 0, 0], ["Si", "4g", 0.3727, 0.8727, 0]], "relaxed_in": "r²SCAN", "starting_structure": "a calculated one from the Alexandria database"}, "values": {"mean_charges_e": {"Y": 1.66, "Ru": -0.86, "Ge": 0.03, "Si": 0.48}, "charges_of_unlike_sites_e": {"Ru1": -1.06, "Ru2": -0.81}, "mean_basin_volumes_Å3": {"Y": 13.5, "Ru": 18.7, "Ge": 15.2, "Si": 10.6}}, "ground_state": {"method": "r²SCAN", "program": "our DFT code", "energy_above_hull_meV_per_atom": 55, "magnetic_order": "none"}, "run_times": {"this_property": ["Our DFT code, r²SCAN single point with Bader charges (20 atoms, 288 k-points): 34 s on 16 vCPUs (Intel Xeon)."]}}